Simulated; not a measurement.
{"formula": "BaLa2ZnS5", "space_group": "I4/mcm", "property": "point defect", "of": {"defect": "K on Ba's site"}, "method": {"name": "HSE06 supercell at one k-point, with the atoms held where r²SCAN left them after a search in PBEsol, and corrected for its size", "program": "VASP 6.6.1, with our DFT code for the band gap and the permittivities, and pydefect 0.10.1 for the correction", "known_error": "Only two deep acceptors' levels were checked, which were 0.06 and 0.13 eV deeper than measured."}, "notes": ["Charges from +1 to −1 were calculated, in a supercell of 72 atoms whose images lie 11.3 Å apart. There, at one mean-value k-point, away from Γ, VASP relaxed ten defect structures with PBEsol, and then, with r²SCAN, the best at each charge that the defect held. A relaxation stops, often at its first step in the second functional, once it is predicted to gain under 4 meV more in the first or 8 meV in the second, and that gain is counted. One that runs out of steps may have up to 50 meV left. The size correction (after Kumagai and Oba) uses a static permittivity of 20 to 22 by axis.", "This K has no valence electron left to give once the defect's charge is −1, so at +1 the further holes are on the host's atoms. Only the nearest neighbours are listed, so longer bonds may be left out.", "The remaining notes are on the crystal's structure and ground state.", "The gap in r²SCAN is typically 20 to 30% too narrow, by our tests."], "caution": "Some of these results are doubtful; see the notes after them.", "structure": {"cell": {"a": 8.009, "c": 13.671}, "sites": [["Ba", "4a", 0, 0, 0.25], ["La", "8h", 0.1632, 0.6632, 0], ["Zn", "4b", 0, 0.5, 0.25], ["S", "4c", 0, 0, 0], ["S", "16l", 0.1495, 0.6495, 0.3633]], "relaxed_in": "r²SCAN", "starting_structure": "a measured one from the Crystallography Open Database"}, "values": {"host_band_gap_eV": 2.33, "stable_charges": [1, -1], "transition_levels": [{"charges": "+1/-1", "above_valence_band_eV": 0.44, "below_conduction_band_eV": 1.89}]}, "ground_state": {"method": "r²SCAN", "program": "our DFT code", "energy_above_hull_meV_per_atom": 0, "magnetic_order": "none"}, "notes_on_the_results": {"notes": ["VASP then ran HSE06 on three of the defect's structures and on the perfect cell, with the atoms held. Those are the states that were stable in r²SCAN or might become so, and the hybrid hasn't tested any other charge. The valence-band top is the perfect cell's highest level, moved by r²SCAN's step from its k-point to the true top, and the gap of 2.3 eV is HSE06's by our DFT code.", "As the Fermi level rises through the gap, the defect's charge goes from +1 to −1. (+1/−1) lies 0.44 eV above the valence-band top and 1.89 eV below the conduction-band bottom. It takes more than one electron at once (negative U), and there the charge 0 lies 0.34 eV higher.", "Counting from the valence-band top, the study from r²SCAN's energies, in the same gap, has (+1/−1) at 0.34 eV.", "At a charge of −1, it has 10 S at 3.45 to 3.49 Å and 4 Zn at 3.98 Å, where Ba had 10 S at 3.42 Å and 4 Zn at 4.00 Å. At a charge of +1, it has 8 S at 3.02 to 3.55 Å and 3 Zn at 3.76 to 4.13 Å, where Ba had 10 S at 3.42 Å and 4 Zn at 4.00 Å (of which 1 Zn is now 4.51 Å away and 2 S are now 3.69 to 3.73 Å away), and lies 0.4 Å off the site, and one S atom has moved 1.1 Å towards the defect's site, and two S have formed a bond of 2.10 Å.", "Much of the conduction-band bottom lies on La, whose 4f levels r²SCAN misplaces, so the defect's levels are less sure than usual. Not every starting structure settled in the search for a distortion that traps a hole at a charge of −1, so a lower state at a charge of 0 may have been missed."]}, "run_times": {"this_property": ["Our DFT code, r²SCAN single point (18 atoms, 3×3×3 k-mesh): 11 s on 4 vCPUs (AMD EPYC).", "Our DFT code, HSE06 single point with band energies (18 atoms, 3×3×3 k-mesh, bands at 1 k-point): 1.8 min on 16 vCPUs (AMD EPYC).", "Our DFT code, r²SCAN single point with band energies (18 atoms, 75 k-points, bands at 4 k-points): 19 s on 4 vCPUs (AMD EPYC).", "Our DFT code, r²SCAN DFPT Γ-point phonons, permittivity and Born charges with their ground state (18 atoms, 32 k-points, further k-points of its own for the field's response): 43 s on 16 vCPUs (AMD EPYC).", "pydefect, finite-size charge corrections, 17 runs: 2 to 5 s each on 4 vCPUs (AMD EPYC), summing to 61 s.", "Its runs, timed or not, include those on the perfect crystal, and the semilocal search for the defect's structures."]}}